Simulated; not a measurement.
{"series": "Core levels after adsorption of trimethylsilyl compounds, Me3SiX, on amorphous InGaZnO₄ with 6.9 OH per nm²", "what_changes": "the group X", "about": "These values are gathered from the members' own records, and the series may have further members that aren't given here. A pair of members is compared in the methods that have both. The methods disagree on it if two put it in opposite orders, each by more than any stated margin, and it's otherwise too close to tell if one is within that margin. Signs are counted likewise. A percentage is null where the mean size is within the margin. Agreement between methods doesn't show that they're right.", "quantities": [{"quantity": "Si 2p3/2 binding energy from the clean face's vacuum level, in eV", "methods_and_checks": ["Plane-wave PAW DFT in VASP 6.6.1, as the difference of total energies with and without a core hole, corrected on a surface for the hole's periodic images. Each functional takes the same structure, which r²SCAN+rVV10 in our DFT code relaxed, mostly from a learned potential's proposal. Each element's binding energies are tied to one measured line, so the functionals' agreement on their size shows little, and it's their changes between members that test them. The runs have a frozen core, and on our test molecules r²SCAN's 2p shifts of Al, Si, P and S were on average 6 to 7% larger than all-electron PySCF's, by up to 0.6 eV, and some metals' were off by as large a share or more. A small shift whose initial- and final-state parts nearly cancel can be off by a larger one. A member with unlike atoms of an element gives the sort that its note names. Unless the quantity names an element, that atom can be of another element from one member to the next, as the one that binds comes first. Outside metals each face has its own zero, its vacuum level, so a change of binding energy between faces includes that of their potentials, and spectra wouldn't show it as it stands. Members can differ in their site and coverage, and their own records have the known errors."], "members": [{"member": "SiMe3Cl", "note": "2p3/2 of Si in SiMe3Cl, bonded to 3 C, and to O of the surface; its own record has a doubt; its sort is unchecked against measurements", "r²SCAN": 105.78, "HSE06": 105.88, "PBEsol": 105.66}, {"member": "SiMe3(NMe2)", "note": "2p3/2 of Si in SiMe3(NMe2) (which has no bond to the surface), bonded to N and 3 C; its sort is unchecked against measurements", "r²SCAN": 105.4, "HSE06": 105.45, "PBEsol": 105.33}, {"member": "SiMe3(NHSiMe3)", "note": "2p3/2 of Si in SiMe3(NHSiMe3) (which has no bond to the surface), bonded to N and 3 C; its sort is unchecked against measurements", "r²SCAN": 105.45, "HSE06": 105.5, "PBEsol": 105.37}], "agreement": {"margin": 0.1, "all methods": {"on_each_member's_sign": {"agree": 3, "disagree": 0}, "on_each_pair's_order": {"agree": 2, "disagree": 0, "too_close_to_tell": 1}}, "HSE06 against r²SCAN": {"on_each_member's_sign": {"agree": 3, "disagree": 0}, "on_each_pair's_order": {"agree": 2, "disagree": 0, "too_close_to_tell": 1}, "mean_difference": 0.0667, "mean_absolute_difference_as_percent_of_the_mean_size": 0.1, "mean_absolute_difference_in_changes_between_members_as_percent_of_their_mean_size": 13.2}, "PBEsol against r²SCAN": {"on_each_member's_sign": {"agree": 3, "disagree": 0}, "on_each_pair's_order": {"agree": 2, "disagree": 0, "too_close_to_tell": 1}, "mean_difference": -0.09, "mean_absolute_difference_as_percent_of_the_mean_size": 0.1, "mean_absolute_difference_in_changes_between_members_as_percent_of_their_mean_size": 13.2}}}, {"quantity": "shift of the named atom's line from the free molecule's, in eV", "methods_and_checks": ["Plane-wave PAW DFT in VASP 6.6.1, as the difference of total energies with and without a core hole, corrected on a surface for the hole's periodic images. Each functional takes the same structure, which r²SCAN+rVV10 in our DFT code relaxed, mostly from a learned potential's proposal. Each element's binding energies are tied to one measured line, so the functionals' agreement on their size shows little, and it's their changes between members that test them. The runs have a frozen core, and on our test molecules r²SCAN's 2p shifts of Al, Si, P and S were on average 6 to 7% larger than all-electron PySCF's, by up to 0.6 eV, and some metals' were off by as large a share or more. A small shift whose initial- and final-state parts nearly cancel can be off by a larger one. A member with unlike atoms of an element gives the sort that its note names. Unless the quantity names an element, that atom can be of another element from one member to the next, as the one that binds comes first. Outside metals each face has its own zero, its vacuum level, so a change of binding energy between faces includes that of their potentials, and spectra wouldn't show it as it stands. Members can differ in their site and coverage, and their own records have the known errors."], "members": [{"member": "SiMe3Cl", "note": "2p3/2 of Si in SiMe3Cl, bonded to 3 C, and to O of the surface; counted from free SiMe3Cl's Si bonded to 3 C and Cl; its own record has a doubt; its sort is unchecked against measurements", "r²SCAN": -1.13, "HSE06": -1.07, "PBEsol": -1.23}, {"member": "SiMe3(NMe2)", "note": "2p3/2 of Si in SiMe3(NMe2) (which has no bond to the surface), bonded to N and 3 C; counted from free SiMe3(NMe2)'s Si bonded to N and 3 C; its sort is unchecked against measurements", "r²SCAN": -0.45, "HSE06": -0.43, "PBEsol": -0.53}, {"member": "SiMe3(NHSiMe3)", "note": "2p3/2 of Si in SiMe3(NHSiMe3) (which has no bond to the surface), bonded to N and 3 C; counted from free SiMe3(NHSiMe3)'s Si bonded to N and 3 C; its sort is unchecked against measurements", "r²SCAN": -0.44, "HSE06": -0.41, "PBEsol": -0.51}], "agreement": {"margin": 0.1, "all methods": {"on_each_member's_sign": {"agree": 3, "disagree": 0}, "on_each_pair's_order": {"agree": 2, "disagree": 0, "too_close_to_tell": 1}}, "HSE06 against r²SCAN": {"on_each_member's_sign": {"agree": 3, "disagree": 0}, "on_each_pair's_order": {"agree": 2, "disagree": 0, "too_close_to_tell": 1}, "mean_difference": 0.0367, "mean_absolute_difference_as_percent_of_the_mean_size": 5.4, "mean_absolute_difference_in_changes_between_members_as_percent_of_their_mean_size": 5.8}, "PBEsol against r²SCAN": {"on_each_member's_sign": {"agree": 3, "disagree": 0}, "on_each_pair's_order": {"agree": 2, "disagree": 0, "too_close_to_tell": 1}, "mean_difference": -0.0833, "mean_absolute_difference_as_percent_of_the_mean_size": 12.4, "mean_absolute_difference_in_changes_between_members_as_percent_of_their_mean_size": 4.3}}}, {"quantity": "C 1s binding energy from the clean face's vacuum level, in eV", "methods_and_checks": ["Plane-wave PAW DFT in VASP 6.6.1, as the difference of total energies with and without a core hole, corrected on a surface for the hole's periodic images. Each functional takes the same structure, which r²SCAN+rVV10 in our DFT code relaxed, mostly from a learned potential's proposal. Each element's binding energies are tied to one measured line, so the functionals' agreement on their size shows little, and it's their changes between members that test them. The runs have a frozen core, and on our test molecules r²SCAN's 2p shifts of Al, Si, P and S were on average 6 to 7% larger than all-electron PySCF's, by up to 0.6 eV, and some metals' were off by as large a share or more. A small shift whose initial- and final-state parts nearly cancel can be off by a larger one. A member with unlike atoms of an element gives the sort that its note names. Unless the quantity names an element, that atom can be of another element from one member to the next, as the one that binds comes first. Outside metals each face has its own zero, its vacuum level, so a change of binding energy between faces includes that of their potentials, and spectra wouldn't show it as it stands. Members can differ in their site and coverage, and their own records have the known errors."], "members": [{"member": "SiMe3Cl", "note": "1s of C in SiMe3Cl, bonded to 3 H and Si; its own record has a doubt; its sort is unchecked against measurements", "r²SCAN": 288.74, "HSE06": 288.81, "PBEsol": 288.71}, {"member": "SiMe3(NMe2)", "note": "1s of C in SiMe3(NMe2) (which has no bond to the surface), bonded to 3 H and Si; its sort is unchecked against measurements", "r²SCAN": 288.51, "HSE06": 288.57, "PBEsol": 288.46}, {"member": "SiMe3(NHSiMe3)", "note": "1s of C in SiMe3(NHSiMe3) (which has no bond to the surface), bonded to 3 H and Si; its sort is unchecked against measurements", "r²SCAN": 289.27, "HSE06": 289.33, "PBEsol": 289.25}], "agreement": {"margin": 0.1, "all methods": {"on_each_member's_sign": {"agree": 3, "disagree": 0}, "on_each_pair's_order": {"agree": 3, "disagree": 0}}, "HSE06 against r²SCAN": {"on_each_member's_sign": {"agree": 3, "disagree": 0}, "on_each_pair's_order": {"agree": 3, "disagree": 0}, "mean_difference": 0.0633, "mean_absolute_difference_as_percent_of_the_mean_size": 0.0, "mean_absolute_difference_in_changes_between_members_as_percent_of_their_mean_size": 1.3}, "PBEsol against r²SCAN": {"on_each_member's_sign": {"agree": 3, "disagree": 0}, "on_each_pair's_order": {"agree": 3, "disagree": 0}, "mean_difference": -0.0333, "mean_absolute_difference_as_percent_of_the_mean_size": 0.0, "mean_absolute_difference_in_changes_between_members_as_percent_of_their_mean_size": 3.9}}}, {"quantity": "N 1s binding energy from the clean face's vacuum level, in eV", "methods_and_checks": ["Plane-wave PAW DFT in VASP 6.6.1, as the difference of total energies with and without a core hole, corrected on a surface for the hole's periodic images. Each functional takes the same structure, which r²SCAN+rVV10 in our DFT code relaxed, mostly from a learned potential's proposal. Each element's binding energies are tied to one measured line, so the functionals' agreement on their size shows little, and it's their changes between members that test them. The runs have a frozen core, and on our test molecules r²SCAN's 2p shifts of Al, Si, P and S were on average 6 to 7% larger than all-electron PySCF's, by up to 0.6 eV, and some metals' were off by as large a share or more. A small shift whose initial- and final-state parts nearly cancel can be off by a larger one. A member with unlike atoms of an element gives the sort that its note names. Unless the quantity names an element, that atom can be of another element from one member to the next, as the one that binds comes first. Outside metals each face has its own zero, its vacuum level, so a change of binding energy between faces includes that of their potentials, and spectra wouldn't show it as it stands. Members can differ in their site and coverage, and their own records have the known errors."], "members": [{"member": "SiMe3(NMe2)", "note": "1s of N in SiMe3(NMe2) (which has no bond to the surface), bonded to 2 C and Si; its sort is unchecked against measurements", "r²SCAN": 403.63, "HSE06": 403.69, "PBEsol": 403.73}, {"member": "SiMe3(NHSiMe3)", "note": "1s of N in SiMe3(NHSiMe3) (which has no bond to the surface), bonded to H and 2 Si; its sort is unchecked against measurements", "r²SCAN": 402.56, "HSE06": 402.62, "PBEsol": 402.6}], "agreement": {"margin": 0.1, "all methods": {"on_each_member's_sign": {"agree": 2, "disagree": 0}, "on_each_pair's_order": {"agree": 1, "disagree": 0}}, "HSE06 against r²SCAN": {"on_each_member's_sign": {"agree": 2, "disagree": 0}, "on_each_pair's_order": {"agree": 1, "disagree": 0}, "mean_difference": 0.06, "mean_absolute_difference_as_percent_of_the_mean_size": 0.0, "mean_absolute_difference_in_changes_between_members_as_percent_of_their_mean_size": 0.0}, "PBEsol against r²SCAN": {"on_each_member's_sign": {"agree": 2, "disagree": 0}, "on_each_pair's_order": {"agree": 1, "disagree": 0}, "mean_difference": 0.07, "mean_absolute_difference_as_percent_of_the_mean_size": 0.0, "mean_absolute_difference_in_changes_between_members_as_percent_of_their_mean_size": 5.6}}}]}